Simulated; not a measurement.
{"formula": "Ba2OBr2", "space_group": "Ibam", "property": "lattice thermal conductivity", "of": {"temperature_K": 300}, "method": {"name": "the phonons' Boltzmann equation with three-phonon, four-phonon and isotope scattering, and wave-like tunnelling between branches, on forces from r²SCAN+rVV10", "program": "The DFT code, phono3py 4.13 and FourPhonon 1.3, with our own scripts for the force constants", "known_error": "In our test of r²SCAN near 300 K on 44 crystals that are bonded in three dimensions, it lay typically 13% above single crystals' measured values and 50% above polycrystals', and one in ten was off by a factor of 2."}, "notes": ["The crystal is taken as perfectly ordered, and any mixing of its elements on one kind of site, as in a solid solution, would usually lower the conductivity, and greatly if their masses differ widely.", "The conductivity is a mean over directions, for the perfect lattice as it is at 0 K, whether or not that survives to this temperature.", "The force constants were fitted to the forces in 128 randomly displaced supercells, with Born charges found by perturbation theory with r²SCAN.", "The strongest bonds set the cubic forces' share, which says little of a loosely held atom.", "The carriers' medians are weighted by the heat that each mode carries, and that of the free path needn't be the product of the other two. These medians follow whichever modes still carry the heat, so more scattering can raise them.", "The carriers' speed along a direction is only its part that way, and the figures that name no direction are of the mean.", "Branches are counted from the lowest at each wavevector.", "The phonons' mesh has 990 wavevectors, and a listed mode's share of the heat is that of all its equivalent wavevectors together. The modes nearest Γ also stand for the longer waves that the mesh misses, so their shares, and those of the lowest frequencies, depend on the mesh.", "Tunnelling between branches is in the conductivity, and is left out of the shares of the heat and of the medians.", "The grains' walls are taken to scatter every phonon. The values by axis within one grain have the bulk crystal's tunnelling.", "Wavevectors q are in the reciprocal axes of the conventional cell. After ≡ comes the shortest equivalent one.", "The remaining notes are on the crystal's structure and ground state.", "The gap in r²SCAN+rVV10 is typically 20 to 30% too narrow, by our tests."], "structure": {"cell": {"a": 7.181, "b": 13.111, "c": 6.575}, "sites": [["Ba", "8j", 0.187, 0.099, 0], ["O", "4a", 0, 0, 0.25], ["Br", "8j", 0.1551, 0.3527, 0]], "relaxed_in": "r²SCAN+rVV10", "starting_structure": "a calculated one from the Materials Project"}, "values": {"conductivity_W_per_m_K": 1.2, "conductivity_by_axis_W_per_m_K": {"a": 1.0, "b": 0.75, "c": 1.7}, "isotopically_pure_conductivity_W_per_m_K": 1.2, "conductivity_in_100_nm_grains_W_per_m_K": 0.98, "conductivity_by_axis_within_one_100_nm_grain_W_per_m_K": {"a": 0.81, "b": 0.59, "c": 1.5}, "frequency_below_which_heat_is_carried_in_100_nm_grains_cm-1": {"50%": 41, "90%": 309}, "percent_of_heat_by_the_lowest_three_branches_in_100_nm_grains": 56, "lattice_thermal_diffusivity_mm2_per_s": 0.92, "isochoric_heat_capacity_MJ_per_m3_K": 1.27, "heat_carriers": {"median_free_path_nm": 8.4, "median_speed_km_per_s": 1.5, "median_lifetime_ps": 5.1, "percent_of_heat_capacity_that_carries_half_the_heat": 2.5}, "heat_carriers_along_the_best_direction": {"median_speed_km_per_s": 1.4, "median_lifetime_ps": 4.1, "percent_of_heat_capacity_that_carries_half_the_heat": 2.7}, "heat_carriers_along_the_worst_direction": {"median_speed_km_per_s": 1.2, "median_lifetime_ps": 7.6, "percent_of_heat_capacity_that_carries_half_the_heat": 0.38}, "frequency_below_which_heat_is_carried_cm-1": {"50%": 35, "90%": 160}, "percent_of_heat_by_frequency_cm-1": {"0 to 50": 65, "50 to 100": 18, "100 to 150": 6, "150 to 200": 1, "200 to 250": 0, "250 to 300": 1, "300 to 350": 4, "over 350": 5}, "percent_of_heat_by_branch": {"1": 19, "2": 21, "3": 23, "4": 5, "5": 3, "6": 2, "7 to 30": 27}, "modes_that_carry_the_most_heat": [{"branch": 3, "at": "q = (1/9, 1/5, 1/11)", "equivalent_wavevectors": 8, "frequency_cm-1": 26, "speed_km_per_s": 2.9, "lifetime_ps": 14, "percent_of_heat": 1.7}, {"branch": 3, "at": "q = (0, 1/5, 1/11)", "equivalent_wavevectors": 4, "frequency_cm-1": 20, "speed_km_per_s": 2.9, "lifetime_ps": 24, "percent_of_heat": 1.6}, {"branch": 2, "at": "q = (0, 1/5, 0)", "equivalent_wavevectors": 2, "frequency_cm-1": 7, "speed_km_per_s": 1.3, "lifetime_ps": 190, "percent_of_heat": 1.6}, {"branch": 1, "at": "q = (1/9, 0, 0)", "equivalent_wavevectors": 2, "frequency_cm-1": 7, "speed_km_per_s": 1.3, "lifetime_ps": 160, "percent_of_heat": 1.5}, {"branch": 1, "at": "q = (1/9, 0, 1/11)", "equivalent_wavevectors": 4, "frequency_cm-1": 9, "speed_km_per_s": 1.4, "lifetime_ps": 81, "percent_of_heat": 1.4}, {"branch": 3, "at": "q = (0, 0, 1/11)", "equivalent_wavevectors": 2, "frequency_cm-1": 17, "speed_km_per_s": 3.6, "lifetime_ps": 22, "percent_of_heat": 1.2}, {"branch": 2, "at": "q = (1/9, 1/5, 0)", "equivalent_wavevectors": 4, "frequency_cm-1": 11, "speed_km_per_s": 1.6, "lifetime_ps": 54, "percent_of_heat": 1.2}, {"branch": 3, "at": "q = (1/9, 1/5, 0)", "equivalent_wavevectors": 4, "frequency_cm-1": 23, "speed_km_per_s": 3.0, "lifetime_ps": 15, "percent_of_heat": 1.2}], "heat_capacity_weighted_anharmonic_linewidth_percent_of_frequency": 3.4, "cubic_forces_at_classical_thermal_displacements_percent_of_harmonic": 21, "four_phonon_percent_of_heat_carrying_phonons_scattering": 12, "tunnelling_percent_of_conductivity": 12}, "ground_state": {"method": "r²SCAN+rVV10", "program": "dft", "energy_above_hull_meV_per_atom": 0, "magnetic_order": "none"}, "notes_on_the_results": {"notes": ["The conductivity would be 14% higher without four-phonon scattering, and 1% lower in the relaxation-time approximation.", "Our own correction for the longest sound waves, which phono3py's mesh samples poorly, gives 8% of the conductivity.", "Tunnelling isn't calculated again for the mean values without four-phonon scattering, with one isotope of each element and in grains, but is held at 0.14 W/(m K).", "By the fitted force constants, the lowest optical mode at Γ is 58 cm⁻¹, with 94% of its kinetic energy on Ba; and the lowest mode of the waves that double the cell, at the zone-boundary point q = (0, 0, 1) ≡ (0, 1, 0), is 18 cm⁻¹, moving the atoms mostly along c, with 63% of its kinetic energy on Ba and 33% on Br. Under 40 cm⁻¹ the fit can be off by tens of cm⁻¹, and can hide a weak instability.", "A separate calculation of its harmonic spectrum, by frozen waves, found no imaginary mode at its own wavevectors."]}, "run_times": {"this_property": ["Drawing of randomly displaced supercells: 2 s on 4 vCPUs (AMD EPYC).", "r²SCAN+rVV10 single point, 46 runs: from 6 s (40 atoms, 4 k-points) to 19 s (50 atoms, 9 k-points) on 16 vCPUs (AMD EPYC), summing to 8.2 min.", "r²SCAN+rVV10 single point, 86 runs: from 9 s (30 atoms, 2 k-points) to 28 s (50 atoms, 2 k-points) on 4 vCPUs (AMD EPYC), summing to 26 min.", "r²SCAN DFPT permittivity and Born charges with their ground state (10 atoms, 32 k-points, further k-points of its own for the field's response): 11 s on 16 vCPUs (AMD EPYC).", "phono3py and FourPhonon, phonon Boltzmann transport with three-phonon scattering and randomly sampled four-phonon processes, after a fit of force constants to given forces (10 atoms, 990 three-phonon q-points): 4.0 min on 16 vCPUs (AMD EPYC).", "Together these used 5.1 vCPU-hours."]}}